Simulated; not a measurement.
{"formula": "Sc6Ir5In", "space_group": "Immm", "property": "Mössbauer parameters", "of": {"nucleus": "193Ir"}, "method": {"name": "r²SCAN", "program": "dft", "known_error": "These runs use's own PAW data, which differ from the ground state's."}, "notes": ["Spin–orbit coupling is left out, which can move the gradients at and beside Ir and In. In our tests it moved some heavy elements' by next to nothing, and Bi's in Bi₂Se₃ by over half.", "Where the asymmetry is near 1, the signs and Vzz's axis say little."], "caution": "Some of these results are doubtful; see the notes after them.", "values": {"sites": {"Ir1": {"isomer_shift_mm_per_s": 1.37, "quadrupole_splitting_mm_per_s": 0.79, "Vzz_1e21_V_per_m2": 4.59, "asymmetry": 0.85, "Vzz_axis": "along a"}, "Ir2": {"isomer_shift_mm_per_s": 1.17, "quadrupole_splitting_mm_per_s": -0.16, "Vzz_1e21_V_per_m2": -0.94, "asymmetry": 0.64, "Vzz_axis": "along a"}, "Ir3": {"isomer_shift_mm_per_s": 1.25, "quadrupole_splitting_mm_per_s": 0.62, "Vzz_1e21_V_per_m2": 3.86, "asymmetry": 0.48, "Vzz_axis": "along b"}}, "mean_isomer_shift_mm_per_s": 1.24}, "structure": {"cell": {"a": 4.629, "b": 6.474, "c": 13.903}, "sites": [["Sc", "4g", 0, 0.2362, 0], ["Sc", "8l", 0, 0.2563, 0.328], ["Ir", "2b", 0, 0.5, 0.5], ["Ir", "4i", 0, 0, 0.1669], ["Ir", "4j", 0.5, 0, 0.3361], ["In", "2c", 0.5, 0.5, 0]], "relaxed_in": "r²SCAN", "starting_structure": "a calculated one from the Alexandria database"}, "ground_state": {"method": "r²SCAN", "program": "dft", "energy_above_hull_meV_per_atom": 49, "magnetic_order": "none"}, "notes_on_the_results": {"notes": ["The parameters are for atoms at rest. Velocities are for the γ ray of 73 keV. The splitting has the sign of eQVzz, for the ground level's tabulated quadrupole moment Q of +751 mb (Stone, IAEA, INDC(NDS)-0833, 2021). A site's number counts its element's sites in the structure's order.", "At Ir2, a coarser mesh of k-points changes the quadrupole splitting by 0.01 mm/s.", "By Löwdin's projections in the DFT code, Ir1's d orbitals hold 8.08 electrons, and dxy + dx²−y² − (dxz + dyz)/2 − dz² is +0.01, with z along the axis of Vzz; Ir2's d orbitals hold 8.11 electrons, and dxy + dx²−y² − (dxz + dyz)/2 − dz² is −0.01, with z along the axis of Vzz; Ir3's d orbitals hold 8.09 electrons, and dxy + dx²−y² − (dxz + dyz)/2 − dz² is +0.03, with z along the axis of Vzz. These counts move charge from anions to cations, so they compare only between sites with like neighbours, and to about 0.03 electron. A positive imbalance makes Vzz more positive, but uneven p orbitals, which aren't counted, often outweigh it.", "The isomer shift is against Ir metal, from the density at the nucleus by a straight line that is fitted to the measured shifts of 7 sites. So few sites make the known error itself unsure, and five of them are complex ions, which we calculated in salts of our own choice."]}, "run_times": {"this_property": ["r²SCAN single point with electric field gradients (12 atoms, 960 k-points): 48 s on 4 vCPUs (Intel Xeon).", "r²SCAN single point with electric field gradients on a coarser k-mesh as a check (12 atoms, 480 k-points): 87 s on 4 vCPUs (Intel Xeon).", "r²SCAN single point (12 atoms, 480 k-points): 19 s on 16 vCPUs (Intel Xeon).", "Together these used 14 vCPU-minutes."]}}